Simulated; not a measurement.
{"formula": "La3RhAg", "space_group": "Pnma", "property": "electric field gradients and quadrupole couplings", "method": {"name": "r²SCAN", "program": "dft", "known_error": "In our tests on 74 crystals, 83 quadrupole couplings of various elements lay typically 10% from the measured ones, and within 25% four times in five, though small ones can be far off."}, "notes": ["The gradients are for atoms at rest. Vzz is the tensor's principal value of largest size. A coupling is the size of eQVzz/h, for the isotope's tabulated quadrupole moment Q (Stone, IAEA, INDC(NDS)-0833, 2021). A site's number counts its element's sites in the structure's order."], "caution": "Some of these results are doubtful; see the notes after them.", "values": {"sites": {"La1": {"Vzz_1e21_V_per_m2": 5.29, "asymmetry": 0.31, "Vzz_axis": "at 83° to its shortest bond (to Rh)", "isotope": "139La", "quadrupole_coupling_size_MHz": 26.3, "highest_NQR_line_MHz": 5.59}, "La2": {"Vzz_1e21_V_per_m2": 8.96, "asymmetry": 0.79, "Vzz_axis": "at 61° to its shortest bond (to Rh)", "isotope": "139La", "quadrupole_coupling_size_MHz": 44.7, "highest_NQR_line_MHz": 8.93}, "La3": {"Vzz_1e21_V_per_m2": 13.0, "asymmetry": 0.09, "Vzz_axis": "towards a neighbouring Rh", "isotope": "139La", "quadrupole_coupling_size_MHz": 64.6, "highest_NQR_line_MHz": 13.8}, "Rh": {"Vzz_1e21_V_per_m2": 18.9, "asymmetry": 0.11}, "Ag": {"Vzz_1e21_V_per_m2": 5.14, "asymmetry": 0.76}}}, "structure": {"cell": {"a": 8.254, "b": 4.926, "c": 14.358}, "sites": [["La", "4c", 0.0092, 0.25, 0.1117], ["La", "4c", 0.1449, 0.25, 0.518], ["La", "4c", 0.3302, 0.25, 0.7882], ["Rh", "4c", 0.189, 0.25, 0.9471], ["Ag", "4c", 0.3922, 0.25, 0.1695]], "relaxed_in": "r²SCAN", "starting_structure": "a guess, made by putting other elements into another crystal's structure, and relaxing or resizing it with learned potentials"}, "ground_state": {"method": "r²SCAN", "program": "dft", "energy_above_hull_meV_per_atom": 7, "magnetic_order": "none"}, "notes_on_the_results": {"notes": ["At Rh and Ag, a coarser mesh of k-points may change the gradient by up to a quarter, or by 0.04 × 10²¹ V/m² where it is small."]}, "run_times": {"this_property": ["r²SCAN single point with electric field gradients, 2 runs (20 atoms): 32 s (150 k-points) and 64 s (352 k-points) on 16 vCPUs (Intel Xeon)."]}}